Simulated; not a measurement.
{"formula": "TaNbSn4", "space_group": "I4/mcm", "property": "Bader charges", "method": {"name": "r²SCAN, with Bader's analysis of the density", "program": "our DFT code", "known_error": "In our tests on over 100 crystals, our DFT code's and VASP's mean charges of an element differed by 0.01 e in the median, and by about 0.3 e at most, in perchlorates, where our DFT code's match a calculation with all the electrons."}, "notes": ["A Bader charge is not an oxidation state: in a salt it's usually smaller, and in an alloy it also counts how the atoms share the space.", "Our own script averages the atoms' charges, and gives any maximum of the density on a bond between two like atoms of a non-metal or metalloid to those atoms.", "Electrons between the atoms, as in an electride, count as an atom's unless the density has a maximum there.", "The values leave out spin–orbit coupling.", "The remaining notes are on the crystal's structure and ground state.", "r²SCAN puts grey tin, the reference for Sn, about 0.1 eV per atom too far below white tin, the metal (against the real difference in Mehl et al., arXiv:2010.07168). So a metal's formation energy can be about 0.1 eV too high for each Sn atom, as our fit to measured intermetallics also finds, with a wide scatter. That changes its energy above the hull only where elemental Sn is a competing phase."], "caution": "The crystal's structure or ground state is in some doubt; see the notes after the results.", "structure": {"cell": {"a": 6.903, "c": 11.412}, "sites": [["Ta", "4c", 0, 0, 0], ["Nb", "4a", 0, 0, 0.25], ["Sn", "16l", 0.1549, 0.6549, 0.1301]], "relaxed_in": "r²SCAN", "starting_structure": "a calculated one from the Alexandria database"}, "values": {"mean_charges_e": {"Ta": 0.63, "Nb": 0.62, "Sn": -0.31}, "mean_basin_volumes_Å3": {"Ta": 18.9, "Nb": 16.7, "Sn": 25.1}}, "ground_state": {"method": "r²SCAN", "program": "our DFT code", "energy_above_hull_meV_per_atom": 98, "magnetic_order": "ferromagnetic"}, "notes_on_the_results": {"notes": ["The remaining notes are on the crystal's structure and ground state.", "DFT often gives a metal weak moments that the real one lacks, so this one's may not be real."]}, "run_times": {"this_property": ["Our DFT code, r²SCAN single point with Bader charges (12 atoms, 8×8×8 k-mesh, spin-polarised): 41 s on 16 vCPUs (AMD EPYC)."]}}